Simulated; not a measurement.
{"material": "amorphous B₂O₃ on monolayer MoS₂", "family": "amorphous insulators on monolayer channels", "design": {"channel": "MoS2", "host": "B", "guest": null, "share": 0.4, "nitrogen": 0}, "what": "one periodic stack of amorphous B₂O₃ and monolayer MoS₂, with two interfaces", "formula": "Mo12B58H8O91S24", "method": "A stack is periodic, with one perfect trigonal prismatic sheet of 12 formula units between the two faces of a film of the insulator. The film was melted and quenched alone by the learned potential PET-MAD, with every mass set to 25 u, and four hydrogens on each face, which extra anions balance (two H₂O in an oxide). Restraints kept it within 21 Å, the anions apart, and each hydrogen on an anion near its face. That potential, with D3's dispersion, laid the sheet on the film and set the stack's height. Then r²SCAN+rVV10 relaxed its atoms for up to about eight steps at Γ, and r²SCAN at one other k-point lined up the sheet and the film's middle by the potentials at their atoms. The insulator's edges are medians over 6 cells of the glass alone, which PET-MAD quenched and r²SCAN relaxed. They are from PBE0 with 1/ε∞ of exact exchange, in one snapshot of PET-MAD's zero-point and 300 K vibrations. The sheet is cut from the 2H crystal, as r²SCAN+rVV10 relaxes that. Its edges are the free sheet's in HSE06, each moved as spin–orbit coupling moves r²SCAN's. The code is our DFT code, but for the crystal, the spin–orbit shifts and the glass's ε∞, which are VASP's. VASP is version 6.6.1, in our patched build r9 for the channel, and its unpatched build for the permittivity. Stacks and cells of the glass are tested by their structures, with limits of our own, and those that fail are left out of the means. A stack fails if its film flew apart in the melt, if its film is polarised, if it holds a molecule of N₂, or if it partly crystallised. A cell of the glass fails for either of the last two reasons, and also counts as partly crystallised if neighbouring cations' bond-order vectors q₆ overlap by over 0.5 on average. One with a bond between two anions is also run in r²SCAN on 2×2×2 k-points, and fails unless it has a gap of at least 0.5 eV there. Any that fail several tests are counted under only one. The method's own check against measurements was made without these tests. A film counts as polarised if its ions' formal charges, such as −2 for O, add up to a dipole of over 15 e Å, or if its potential varies by over 1 eV with depth. That potential is r²SCAN's at the atoms, less the bulk glass's, averaged over each of six layers 3 Å deep, and without the part that the two surfaces share in the median of this design's films. In 2 of the 6 cells of the glass that count, the relaxation stopped with a force of over 0.1 eV/Å left. The largest is 0.24 eV/Å. In 1 of the 6 cells of the glass that count, the conduction edge passes over a different number of empty levels in the snapshot than at rest, so its shift with the vibrations is partly a change of level.", "check_against_measurements": {"summary": "This method failed its check, against 20 barriers for holes by photoemission on MoS₂ and WS₂ of one or more layers. A change of insulator was 1.31 eV off (root mean square), where 0.5 was allowed and predicting no change gives 1.28. The values were 1.0 eV off, and the worst, one each of TiO₂ and ZnO, 2.5 eV. Three changes of channel on silica were 0.95 eV off, against 0.57. Six conduction edges by internal photoemission were from 0.4 eV too low to 1.4 eV too high. These figures are from before hydrogen was tethered to the anions in the melt. The channel's gap, which the barrier for electrons subtracts, is unchecked, as are the density, the permittivity and the bonds.", "properties": {}}, "caveats": ["A stack has a gap if r²SCAN gives it over 0.3 eV at its one k-point. The others are averaged in, and the mean is unsound if they are the majority.", "By our own rule, a cell is partly crystallised if its cations' strongest Bragg peak is over half a perfect crystal's. Glassy ones have 0.15 to 0.4 of it, and some lie between.", "The hybrid's gaps of these glasses can miss those of real films by about 2 eV either way. Silica's is 9.9 eV against a measured 8.9 (Afanas'ev and Stesmans, 2000).", "The quick quench leaves defects in some films, such as molecules of water, or silicon with under four anions."], "caution": "Some of these results are doubtful; see the notes after them.", "this_stack": {"electron_barrier_ev": 3.751, "hole_barrier_ev": 4.544, "r2scan_gap_at_one_k_point_ev": 2.135}, "mean_of_all_stacks": {"electron_barrier_ev": 3.7, "hole_barrier_ev": 4.595, "percent_with_a_gap": 100.0}, "stacks_in_the_mean": "9 of 16", "partly_crystallised": false, "strongest_bragg_peak_of_the_cations": 0.165, "closest_pair_across_without_hydrogen": {"atoms": "S–B", "angstrom": 2.99}, "hydrogens_on_no_anion": 0, "oxygens_with_two_or_more_hydrogens": 1, "quench_ps": 14.1, "structure_from_learned_potential": {"lattice_angstrom": [[11.0, 0.0, 0.0], [-5.5, 9.526, 0.0], [0.0, 0.0, 28.488]], "sites_fractional": [["Mo", 0.1656, 0.6698, 0.0554], ["S", 0.8314, 0.3369, 0.0011], ["S", 0.8318, 0.3356, 0.1104], ["Mo", 0.3318, 0.0033, 0.0551], ["S", 0.9987, 0.668, 0.0013], ["S", 0.9996, 0.6706, 0.1103], ["Mo", 0.1659, 0.1699, 0.055], ["S", 0.8319, 0.8354, 0.0005], ["S", 0.8323, 0.8367, 0.1095], ["Mo", 0.3317, 0.5026, 0.0553], ["S", 0.9993, 0.1702, 0.0003], ["S", 0.999, 0.1695, 0.1096], ["Mo", 0.4979, 0.8362, 0.0548], ["S", 0.1654, 0.5034, 0.0008], ["S", 0.1653, 0.5032, 0.1098], ["Mo", 0.4987, 0.337, 0.0556], ["S", 0.1657, 0.0033, 0.0005], ["S", 0.1656, 0.0038, 0.1097], ["Mo", 0.6652, 0.6692, 0.0553], ["S", 0.3326, 0.3367, 0.0008], ["S", 0.3313, 0.3363, 0.1099], ["Mo", 0.8325, 0.0031, 0.0548], ["S", 0.4984, 0.669, 0.0006], ["S", 0.4988, 0.67, 0.1096], ["Mo", 0.6656, 0.1701, 0.0554], ["S", 0.3311, 0.8363, 0.0005], ["S", 0.3318, 0.8377, 0.1095], ["Mo", 0.8316, 0.5026, 0.0561], ["S", 0.4995, 0.1709, 0.0015], ["S", 0.4987, 0.1699, 0.1099], ["Mo", 0.9993, 0.8362, 0.0551], ["S", 0.6657, 0.5029, 0.0011], ["S", 0.6648, 0.5038, 0.1103], ["Mo", 0.9985, 0.3362, 0.0553], ["S", 0.6654, 0.0037, 0.0004], ["S", 0.6656, 0.0028, 0.1089], ["O", 0.0346, 0.6107, 0.8596], ["B", 0.412, 0.1244, 0.6292], ["O", 0.0625, 0.8276, 0.4745], ["O", 0.1684, 0.6884, 0.478], ["O", 0.4686, 0.0657, 0.5064], ["O", 0.8301, 0.0674, 0.7954], ["B", 0.9547, 0.101, 0.3873], ["O", 0.9241, 0.7517, 0.3699], ["O", 0.8156, 0.3767, 0.3052], ["O", 0.7862, 0.869, 0.75], ["O", 0.2087, 0.3118, 0.8279], ["B", 0.7798, 0.8719, 0.5237], ["O", 0.2927, 0.891, 0.7958], ["O", 0.34, 0.1244, 0.7846], ["O", 0.9606, 0.7096, 0.2904], ["B", 0.8106, 0.1607, 0.8813], ["O", 0.8649, 0.0707, 0.8767], ["B", 0.2828, 0.0003, 0.3524], ["O", 0.8261, 0.7246, 0.4462], ["O", 0.4177, 0.7889, 0.2109], ["O", 0.6976, 0.0008, 0.5971], ["B", 0.4072, 0.1314, 0.484], ["B", 0.4138, 0.2211, 0.4003], ["B", 0.6531, 0.8606, 0.5956], ["O", 0.6947, 0.5703, 0.3839], ["O", 0.612, 0.0258, 0.2175], ["O", 0.6725, 0.3188, 0.7287], ["O", 0.5088, 0.5965, 0.6863], ["O", 0.398, 0.0367, 0.6643], ["B", 0.0628, 0.6739, 0.2892], ["B", 0.804, 0.2444, 0.5082], ["O", 0.9831, 0.3385, 0.3439], ["B", 0.8466, 0.005, 0.8347], ["O", 0.8243, 0.813, 0.3066], ["O", 0.8135, 0.2071, 0.5527], ["B", 0.2362, 0.5965, 0.3803], ["O", 0.185, 0.3882, 0.7528], ["B", 0.1261, 0.5879, 0.6128], ["O", 0.8111, 0.597, 0.8592], ["O", 0.9977, 0.5306, 0.5923], ["B", 0.2425, 0.2225, 0.501], ["O", 0.1893, 0.7654, 0.2685], ["O", 0.8705, 0.0296, 0.4248], ["O", 0.2455, 0.6215, 0.7339], ["B", 0.2737, 0.9048, 0.2733], ["B", 0.9077, 0.5728, 0.5762], ["O", 0.7682, 0.6711, 0.7854], ["O", 0.3082, 0.1209, 0.3734], ["B", 0.7971, 0.9981, 0.7529], ["B", 0.9483, 0.662, 0.8732], ["B", 0.0744, 0.6089, 0.8146], ["B", 0.3844, 0.0331, 0.7988], ["O", 0.4183, 0.8972, 0.5666], ["O", 0.5035, 0.9594, 0.3473], ["O", 0.0715, 0.2312, 0.3922], ["O", 0.8965, 0.5871, 0.5285], ["O", 0.8301, 0.5083, 0.2084], ["B", 0.2038, 0.0736, 0.7691], ["O", 0.5818, 0.2359, 0.2886], ["B", 0.6364, 0.4009, 0.7538], ["B", 0.9284, 0.8036, 0.4781], ["B", 0.5333, 0.6449, 0.6407], ["O", 0.1853, 0.823, 0.5444], ["B", 0.7007, 0.2432, 0.3041], ["O", 0.0651, 0.6998, 0.7825], ["O", 0.5531, 0.4504, 0.7363], ["O", 0.3322, 0.3497, 0.5749], ["B", 0.1841, 0.2877, 0.7809], ["B", 0.4513, 0.0306, 0.5531], ["O", 0.778, 0.0613, 0.7154], ["O", 0.2993, 0.7975, 0.6768], ["O", 0.2464, 0.6713, 0.5877], ["B", 0.0771, 0.6054, 0.4434], ["B", 0.0948, 0.3485, 0.3684], ["B", 0.0664, 0.133, 0.5633], ["O", 0.0018, 0.7766, 0.9015], ["O", 0.3579, 0.7185, 0.37], ["O", 0.3145, 0.3446, 0.476], ["O", 0.5341, 0.9517, 0.702], ["O", 0.8279, 0.1883, 0.4686], ["O", 0.2819, 0.8888, 0.3756], ["O", 0.8378, 0.0206, 0.2071], ["B", 0.9028, 0.757, 0.3225], ["O", 0.5003, 0.5186, 0.5245], ["O", 0.8935, 0.298, 0.8919], ["O", 0.6795, 0.9024, 0.3285], ["O", 0.8433, 0.8787, 0.8316], ["B", 0.8153, 0.6822, 0.401], ["O", 0.2239, 0.4695, 0.3703], ["B", 0.7613, 0.532, 0.6449], ["B", 0.811, 0.9179, 0.3272], ["O", 0.569, 0.7797, 0.6314], ["B", 0.592, 0.5443, 0.7006], ["O", 0.3947, 0.9723, 0.2465], ["B", 0.5572, 0.1115, 0.8609], ["O", 0.8934, 0.8572, 0.5151], ["O", 0.1535, 0.1613, 0.7609], ["O", 0.2553, 0.9877, 0.305], ["B", 0.5694, 0.4809, 0.4051], ["B", 0.8698, 0.4881, 0.4947], ["O", 0.522, 0.5545, 0.6061], ["B", 0.4713, 0.9236, 0.2242], ["O", 0.4652, 0.1276, 0.5852], ["B", 0.803, 0.8071, 0.7893], ["O", 0.5166, 0.0791, 0.8151], ["O", 0.1393, 0.5609, 0.6588], ["O", 0.4573, 0.1876, 0.4411], ["O", 0.1541, 0.1304, 0.5973], ["B", 0.4136, 0.9278, 0.6804], ["O", 0.0535, 0.5539, 0.3054], ["O", 0.7761, 0.352, 0.504], ["B", 0.2332, 0.6594, 0.6899], ["O", 0.1224, 0.5936, 0.4009], ["O", 0.1099, 0.1793, 0.5185], ["O", 0.6871, 0.433, 0.799], ["O", 0.8337, 0.6073, 0.6062], ["B", 0.2819, 0.7933, 0.5652], ["O", 0.4731, 0.1369, 0.8894], ["B", 0.9502, 0.423, 0.3189], ["B", 0.1572, 0.8399, 0.7803], ["O", 0.9273, 0.0324, 0.3454], ["B", 0.6343, 0.9971, 0.3308], ["B", 0.8159, 0.0985, 0.5744], ["O", 0.5341, 0.5222, 0.4452], ["O", 0.1149, 0.9308, 0.7643], ["B", 0.2882, 0.236, 0.6037], ["O", 0.6931, 0.1794, 0.6704], ["O", 0.1136, 0.5144, 0.8022], ["B", 0.4462, 0.4578, 0.4819], ["B", 0.7276, 0.0215, 0.2115], ["B", 0.755, 0.5674, 0.8152], ["B", 0.4528, 0.4761, 0.5689], ["O", 0.7539, 0.9626, 0.4983], ["B", 0.667, 0.0642, 0.6964], ["O", 0.3708, 0.222, 0.6367], ["B", 0.8226, 0.0621, 0.4642], ["B", 0.3807, 0.8515, 0.3653], ["O", 0.9329, 0.0869, 0.5781], ["O", 0.7313, 0.3959, 0.6479], ["B", 0.6979, 0.3001, 0.6829], ["O", 0.7186, 0.5935, 0.6771], ["O", 0.2965, 0.1342, 0.5054], ["O", 0.6696, 0.1048, 0.8777], ["O", 0.7182, 0.1306, 0.3152], ["O", 0.4848, 0.3544, 0.384], ["B", 0.1809, 0.5072, 0.7625], ["O", 0.697, 0.8049, 0.5613], ["B", 0.1352, 0.7797, 0.5], ["O", 0.9359, 0.524, 0.452], ["H", 0.7824, 0.449, 0.235], ["H", 0.4773, 0.7673, 0.1921], ["H", 0.8437, 0.5983, 0.2178], ["H", 0.5061, 0.1439, 0.2801], ["H", 0.2148, 0.2389, 0.8444], ["H", 0.9923, 0.3308, 0.8888], ["H", 0.9351, 0.8083, 0.9054], ["H", 0.5025, 0.1528, 0.9218]]}, "structure_after_r2scan": {"lattice_angstrom": [[11.0, 0.0, 0.0], [-5.5, 9.526, 0.0], [0.0, 0.0, 28.488]], "sites_fractional": [["Mo", 0.1868, 0.6771, 0.0558], ["S", 0.8537, 0.3446, 0.0008], ["S", 0.8532, 0.3428, 0.1107], ["Mo", 0.3532, 0.0106, 0.0552], ["S", 0.019, 0.6748, 0.0015], ["S", 0.0204, 0.6776, 0.1107], ["Mo", 0.1867, 0.1772, 0.0555], ["S", 0.8538, 0.843, 0.0002], ["S", 0.8542, 0.844, 0.1099], ["Mo", 0.353, 0.5104, 0.0556], ["S", 0.0207, 0.1778, 0.0004], ["S", 0.0195, 0.1762, 0.1102], ["Mo", 0.52, 0.8443, 0.0552], ["S", 0.1865, 0.5105, 0.0008], ["S", 0.1862, 0.51, 0.1105], ["Mo", 0.52, 0.3445, 0.0557], ["S", 0.1867, 0.0107, 0.0005], ["S", 0.1867, 0.0103, 0.1102], ["Mo", 0.6871, 0.6772, 0.0554], ["S", 0.3535, 0.3442, 0.0008], ["S", 0.3529, 0.3437, 0.1105], ["Mo", 0.8541, 0.0103, 0.0549], ["S", 0.5198, 0.6769, 0.0008], ["S", 0.5203, 0.6779, 0.1103], ["Mo", 0.6875, 0.1776, 0.0553], ["S", 0.3527, 0.8434, 0.0005], ["S", 0.354, 0.8453, 0.1101], ["Mo", 0.853, 0.5098, 0.0563], ["S", 0.5206, 0.1782, 0.001], ["S", 0.5202, 0.177, 0.1102], ["Mo", 0.0203, 0.8434, 0.0553], ["S", 0.6873, 0.5104, 0.001], ["S", 0.6864, 0.511, 0.1107], ["Mo", 0.0198, 0.3435, 0.0555], ["S", 0.687, 0.0107, 0.0002], ["S", 0.6883, 0.011, 0.1094], ["O", 0.107, 0.6464, 0.8508], ["B", 0.3622, 0.1442, 0.6409], ["O", 0.0341, 0.7988, 0.4703], ["O", 0.1412, 0.6625, 0.4775], ["O", 0.4147, 0.0962, 0.5174], ["O", 0.799, 0.0681, 0.7835], ["B", 0.939, 0.0817, 0.3972], ["O", 0.8898, 0.7086, 0.3789], ["O", 0.8028, 0.3424, 0.2973], ["O", 0.7987, 0.8826, 0.7407], ["O", 0.3014, 0.365, 0.8098], ["B", 0.7824, 0.8613, 0.5344], ["O", 0.3269, 0.9136, 0.7875], ["O", 0.3583, 0.1426, 0.7828], ["O", 0.9466, 0.6878, 0.2997], ["B", 0.8305, 0.2068, 0.8723], ["O", 0.8555, 0.097, 0.8639], ["B", 0.2649, 0.9862, 0.3485], ["O", 0.7903, 0.7, 0.4537], ["O", 0.3731, 0.7291, 0.2157], ["O", 0.6401, 0.9598, 0.6009], ["B", 0.3327, 0.136, 0.4938], ["B", 0.3555, 0.2001, 0.4025], ["B", 0.6358, 0.8348, 0.604], ["O", 0.653, 0.5445, 0.392], ["O", 0.5789, 0.9594, 0.2135], ["O", 0.7756, 0.3505, 0.7247], ["O", 0.557, 0.5872, 0.6943], ["O", 0.3659, 0.0547, 0.6726], ["B", 0.0436, 0.6478, 0.2923], ["B", 0.7324, 0.2056, 0.5064], ["O", 0.9587, 0.3101, 0.3464], ["B", 0.8346, 0.024, 0.8237], ["O", 0.8107, 0.7912, 0.316], ["O", 0.6863, 0.1446, 0.5492], ["B", 0.211, 0.5792, 0.3794], ["O", 0.2156, 0.4026, 0.739], ["B", 0.141, 0.5945, 0.6034], ["O", 0.904, 0.6739, 0.85], ["O", 0.0218, 0.5198, 0.577], ["B", 0.187, 0.2441, 0.5144], ["O", 0.1686, 0.7398, 0.2714], ["O", 0.8673, 0.0141, 0.4375], ["O", 0.2741, 0.637, 0.7207], ["B", 0.2557, 0.8793, 0.2714], ["B", 0.9256, 0.5629, 0.5709], ["O", 0.8121, 0.7038, 0.7788], ["O", 0.2783, 0.1036, 0.3687], ["B", 0.7816, 0.9975, 0.742], ["B", 0.0309, 0.704, 0.8685], ["B", 0.1228, 0.6301, 0.8045], ["B", 0.4099, 0.0557, 0.7948], ["O", 0.3862, 0.9423, 0.5798], ["O", 0.4843, 0.938, 0.3437], ["O", 0.0509, 0.2162, 0.3993], ["O", 0.8685, 0.5514, 0.5275], ["O", 0.8827, 0.5313, 0.214], ["B", 0.2239, 0.0881, 0.765], ["O", 0.5733, 0.2025, 0.2747], ["B", 0.7428, 0.4331, 0.7512], ["B", 0.9055, 0.7822, 0.481], ["B", 0.5476, 0.6195, 0.6486], ["O", 0.1762, 0.8266, 0.5373], ["B", 0.6875, 0.2092, 0.2944], ["O", 0.1049, 0.7165, 0.7727], ["O", 0.6351, 0.4549, 0.7369], ["O", 0.3034, 0.3681, 0.5886], ["B", 0.2318, 0.3138, 0.7686], ["B", 0.41, 0.0706, 0.5646], ["O", 0.7494, 0.0438, 0.7026], ["O", 0.2687, 0.8103, 0.6721], ["O", 0.2613, 0.6978, 0.5825], ["B", 0.0503, 0.582, 0.4423], ["B", 0.0712, 0.328, 0.3724], ["B", 0.0096, 0.1798, 0.578], ["O", 0.0875, 0.7984, 0.904], ["O", 0.3324, 0.6993, 0.3673], ["O", 0.2682, 0.367, 0.4906], ["O", 0.5063, 0.9528, 0.6938], ["O", 0.7854, 0.1555, 0.4725], ["O", 0.267, 0.8784, 0.3733], ["O", 0.802, 0.947, 0.2118], ["B", 0.8825, 0.7276, 0.3316], ["O", 0.4861, 0.4855, 0.5333], ["O", 0.9375, 0.3391, 0.8796], ["O", 0.6628, 0.8783, 0.3355], ["O", 0.8502, 0.907, 0.8228], ["B", 0.7775, 0.6511, 0.4089], ["O", 0.1989, 0.4504, 0.3732], ["B", 0.8147, 0.553, 0.6435], ["B", 0.7944, 0.8939, 0.3362], ["O", 0.5528, 0.7428, 0.6378], ["B", 0.6572, 0.5531, 0.7042], ["O", 0.3718, 0.9345, 0.2421], ["B", 0.5702, 0.1418, 0.8594], ["O", 0.8894, 0.8424, 0.5201], ["O", 0.1731, 0.1747, 0.7553], ["O", 0.2464, 0.9728, 0.3008], ["B", 0.5244, 0.4591, 0.4121], ["B", 0.837, 0.4569, 0.4917], ["O", 0.5339, 0.526, 0.6143], ["B", 0.4373, 0.8684, 0.2229], ["O", 0.4189, 0.1672, 0.5962], ["B", 0.8243, 0.8329, 0.7815], ["O", 0.5416, 0.1086, 0.8127], ["O", 0.1441, 0.5708, 0.6501], ["O", 0.357, 0.1613, 0.4476], ["O", 0.0912, 0.1856, 0.6153], ["B", 0.3838, 0.9404, 0.678], ["O", 0.0345, 0.5255, 0.3067], ["O", 0.7268, 0.3246, 0.4973], ["B", 0.2342, 0.6741, 0.6811], ["O", 0.0987, 0.5812, 0.3992], ["O", 0.0589, 0.2133, 0.5328], ["O", 0.8142, 0.4932, 0.7919], ["O", 0.8949, 0.6278, 0.6062], ["B", 0.275, 0.8194, 0.5652], ["O", 0.4616, 0.1306, 0.886], ["B", 0.9318, 0.3926, 0.3174], ["B", 0.19, 0.8583, 0.7725], ["O", 0.9065, 0.0074, 0.3566], ["B", 0.6161, 0.9706, 0.3296], ["B", 0.7354, 0.0778, 0.5772], ["O", 0.4894, 0.5006, 0.4523], ["O", 0.1393, 0.945, 0.7596], ["B", 0.2332, 0.2591, 0.6195], ["O", 0.669, 0.179, 0.6641], ["O", 0.1521, 0.5293, 0.7905], ["B", 0.4115, 0.4479, 0.4919], ["B", 0.6936, 0.9514, 0.2114], ["B", 0.844, 0.6238, 0.8073], ["B", 0.4424, 0.4596, 0.5789], ["O", 0.7488, 0.9502, 0.511], ["B", 0.6414, 0.0588, 0.6875], ["O", 0.2962, 0.2175, 0.6523], ["B", 0.8048, 0.0417, 0.4739], ["B", 0.3603, 0.8343, 0.3625], ["O", 0.8736, 0.1345, 0.5878], ["O", 0.7677, 0.4112, 0.6438], ["B", 0.7381, 0.3145, 0.6783], ["O", 0.7785, 0.6167, 0.6769], ["O", 0.2278, 0.1453, 0.5171], ["O", 0.698, 0.1844, 0.8784], ["O", 0.7007, 0.0967, 0.3088], ["O", 0.4388, 0.336, 0.3892], ["B", 0.2138, 0.5221, 0.7496], ["O", 0.7141, 0.8005, 0.575], ["B", 0.1167, 0.7627, 0.496], ["O", 0.9094, 0.4939, 0.4503], ["H", 0.8248, 0.4651, 0.238], ["H", 0.4288, 0.6955, 0.2003], ["H", 0.8609, 0.606, 0.216], ["H", 0.4975, 0.1098, 0.2664], ["H", 0.3235, 0.3016, 0.8259], ["H", 0.0293, 0.3516, 0.8741], ["H", 0.027, 0.8343, 0.913], ["H", 0.4845, 0.1498, 0.9189]]}, "definitions": "The barrier for holes is the channel's valence edge less the insulator's, and that for electrons is the insulator's conduction edge less the channel's. By our own rule, the glass's valence edge passes over one filled level for every 20 anions, which in oxides usually puts it 0.2 to 0.7 eV under the highest, and with nitrogen can put it further. Its conduction edge passes over up to as many empty levels that are spread over fewer than ten atoms.", "notes_on_the_results": {"caveats": ["The barriers rest on the dipoles of the film's faces, which the potential and the assumed amount of hydrogen set, and the standard errors leave that out. The potential feels no long-range field, and nothing keeps a film unpolarised. So a stack's barriers are for the film's middle, between faces whose own can differ by up to 1 eV in the stacks that count. An insulator that is grown on a sheet may meet it quite differently, and its screening of the sheet's gap isn't included."]}, "run_times": ["r²SCAN and HSE06 on the channel in our DFT code, 2 runs (3 to 12 atoms): 8 to 30 s each on 16 vCPUs (AMD EPYC, Intel Xeon).", "melt, quench and vibrations of the glass with PET-MAD, 6 runs (130 atoms): 1,594 to 1,760 s each on 4 vCPUs (Intel Xeon).", "r²SCAN relaxation of the glass in our DFT code, 6 runs (130 atoms): 505 to 1,236 s each on 16 vCPUs (AMD EPYC, Intel Xeon).", "levels of the glass in our DFT code, once with HSE06 and twice with dielectric-dependent PBE0, 6 runs (130 atoms): 222 to 370 s each on 16 vCPUs (AMD EPYC, Intel Xeon).", "melt and quench of the film with PET-MAD, 16 runs (157 atoms): 2,784 to 7,481 s each on 4 vCPUs (AMD EPYC).", "relaxation of the sheet on the film with PET-MAD and D3, 16 runs (193 atoms): 458 to 1,107 s each on 4 vCPUs (AMD EPYC, Intel Xeon).", "r²SCAN+rVV10 relaxation of the stack in our DFT code, 16 runs (193 atoms): 52 to 157 s each on 16 vCPUs (AMD EPYC, Intel Xeon)."]}